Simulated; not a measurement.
{"formula": "Mn3Si", "space_group": "I4/mmm", "property": "Bader charges", "method": {"name": "r²SCAN, with Bader's analysis of the density", "program": "our DFT code", "known_error": "In our tests on over 100 crystals, our DFT code's and VASP's mean charges of an element differed by 0.01 e in the median, and by about 0.3 e at most, in perchlorates, where our DFT code's match a calculation with all the electrons."}, "notes": ["Sites are numbered by element in the order of the structure's list, and are given only where an element's atoms differ by 0.05 e or more.", "A Bader charge is not an oxidation state: in a salt it's usually smaller, and in an alloy it also counts how the atoms share the space.", "Our own script averages the atoms' charges, and gives any maximum of the density on a bond between two like atoms of a non-metal or metalloid to those atoms.", "Electrons between the atoms, as in an electride, count as an atom's unless the density has a maximum there.", "The remaining notes are on the crystal's structure and ground state.", "r²SCAN can give a metal moments that are too large, or that the real one lacks, and can choose the wrong order.", "r²SCAN's large moments on Mn made several metals' volumes over 5% too large in our tests."], "caution": "The crystal's structure or ground state is in some doubt; see the notes after the results.", "structure": {"cell": {"a": 3.692, "c": 7.059}, "sites": [["Mn", "2a", 0, 0, 0], ["Mn", "4d", 0, 0.5, 0.25], ["Si", "2b", 0, 0, 0.5]], "relaxed_in": "r²SCAN", "starting_structure": "a calculated one from the Alexandria database"}, "values": {"mean_charges_e": {"Mn": 0.2, "Si": -0.61}, "charges_of_unlike_sites_e": {"Mn1": 0.35, "Mn2": 0.13}, "mean_basin_volumes_Å3": {"Mn": 11.2, "Si": 14.6}}, "ground_state": {"method": "r²SCAN", "program": "our DFT code", "energy_above_hull_meV_per_atom": 0, "magnetic_order": "ferrimagnetic"}, "notes_on_the_results": {"notes": ["The remaining notes are on the crystal's structure and ground state.", "The crystal's relaxation moved far from the starting structure.", "The crystal's relaxation began in space group Immm with 4 atoms in the primitive cell, and ended within 0.03 Å of the higher symmetry of space group I4/mmm."]}, "run_times": {"this_property": ["Our DFT code, r²SCAN single point with Bader charges (4 atoms, 4,500 k-points, spin-polarised): 70 s on 4 vCPUs (Intel Xeon)."]}}